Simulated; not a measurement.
{"formula": "CoP", "space_group": "Pnma", "property": "relaxed structure and ground state", "method": {"name": "PBEsol", "program": "dft", "in_general": "The crystal is relaxed with density functional theory in a plane-wave PAW code, using PBEsol, a GGA functional, with spin. DFT starts from a learned potential's guess (PET-MAD or PET-OMat) where that lies near the starting structure, and from the starting structure too where the guess goes far. A few collinear magnetic orders are tried wherever a moment survives, and the relaxation keeps the starting symmetry unless such an order lowers it. All this is at 0 K, for perfectly ordered crystals, without zero-point energy, spin–orbit coupling, a Hubbard U or long-range dispersion forces."}, "values": {"volume_Å3_per_atom": 11.06, "density_g_per_cm3": 6.75, "formation_energy_eV_per_atom": -0.72, "band_gap_eV": 0.0, "magnetic_order": "none"}, "structure": {"cell": {"a": 5.003, "b": 3.231, "c": 5.471}, "sites": [["Co", "4c", 0.0016, 0.25, 0.1955], ["P", "4c", 0.1901, 0.25, 0.5827]], "relaxed_in": "PBEsol", "starting_structure": "a measured one from the Crystallography Open Database", "before_relaxation": {"space_group": "Pnma", "cell": {"a": 5.076, "b": 3.281, "c": 5.599}, "sites": [["Co", "4c", 0.005, 0.25, 0.2], ["P", "4c", 0.19, 0.25, 0.57]]}}, "measured": ["Measured at an unlisted temperature: a = 5.076 Å, b = 3.281 Å and c = 5.599 Å (Wyckoff, Crystal Structures, volume 1, 1963; COD 9008928). The relaxed volume is 5.2% smaller. In the measured cell, the relaxed fractional coordinates put every atom within 0.08 Å of its measured place."], "notes_on_the_results": {"notes": ["Relaxed CoP: space group Pnma, 8 atoms in the primitive cell, 11.06 Å³ per atom, 6.75 g/cm³", "Neighbours: Co has 6 P (1 at 2.18, 2 at 2.24 and 3 at 2.32 Å) and 4 Co (2 at 2.57 and 2 at 2.68 Å) [CoP₆ octahedron, angles 71 to 107°]. P has 6 Co (1 at 2.18, 2 at 2.24 and 3 at 2.32 Å).", "Formation energy: −0.720 eV per atom, from ferromagnetic hcp Co (space group P6_3/mmc) and black P (space group Cmce; measured enthalpies usually start from red P or else from white P, which lies higher).", "Magnetism: no moments. No lower state came from starting with parallel or opposed spins.", "Band gap (PBEsol): none, so it is a metal. The density of states at the Fermi level, averaged over about 0.1 eV, is 0.50 per eV per atom."]}, "run_times": {"this_calculation": ["PBEsol single point, 10 runs (8 atoms): from 5 s (400 k-points, light settings) to 16 s (400 k-points, spin-polarised, light settings) on 4 vCPUs, summing to 98 s.", "PBEsol single point, 2 runs (16 atoms, 192 k-points, spin-polarised, light settings): 10 to 11 s each on 16 vCPUs (Intel Xeon).", "PBEsol relaxation (8 atoms, 400 k-points, 6 steps): 12 s on 4 vCPUs (AMD EPYC).", "PBEsol single point with band energies (8 atoms, 504 k-points, bands at 405 k-points): 13 s on 4 vCPUs (Intel Xeon).", "Together these used 14 vCPU-minutes."]}}